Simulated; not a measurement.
{"formula": "SbAsS3", "space_group": "Pnma", "property": "relaxed structure and formation energy", "method": {"name": "r²SCAN+rVV10", "program": "dft", "known_error": "On crystals of molecules or chains in our tests, it missed measured formation enthalpies by 0.07 eV per atom and volumes by 3% on average. Its competing phases and elements may have used one too. Put on one zero, their energies agreed within 0.13 meV per atom in nine of ten, but about one magnetic run in fifty ended in another state."}, "notes": ["A learned potential took the relaxation's first steps, and DFT finished it. No distortion of lower symmetry was looked for, except any that an order of spins or orbitals brings, so the crystal may be unstable against one.", "The values with spin–orbit coupling rest on a further run, with no atom moved. All the others leave it out.", "The hull is built from a list of measured and predicted phases of these elements, in the same method. Most of those were relaxed by a learned potential and then loosely by DFT, which in a few left the potential's cell as it was.", "A label such as S1 counts that element's sites, in the structure's order.", "The formation energy is relative to rhombohedral Sb, grey As and orthorhombic S₈.", "Our list of phases has no other structure of this formula, so none was compared.", "The gap in r²SCAN+rVV10 is typically 20 to 30% too narrow, by our tests."], "caution": "Some of these results are doubtful; see the notes after them.", "values": {"formation_energy_eV_per_atom": -0.21, "energy_above_hull_meV_per_atom": 36, "cohesive_energy_eV_per_atom": 3.23, "band_gap_eV": 1.49, "gap_is_direct": false, "least_direct_gap_eV": 1.66, "density_g_per_cm3": 4.11, "volume_Å3_per_atom": 23.66, "magnetic_order": "none", "formation_energy_with_spin_orbit_eV_per_atom": -0.204, "band_gap_with_spin_orbit_eV": 1.46, "least_direct_gap_with_spin_orbit_eV": 1.62, "dimensions_of_bonding": 1, "is_polar": false, "nearest_neighbours_Å": {"As–S": 2.26, "Sb–S": 2.51}, "neighbours": {"Sb": "6 S (3 at 2.51 to 2.54 and 3 at 3.13 to 3.20 Å) [SbS₃ trigonal pyramid]", "As": "3 S (1 at 2.26 and 2 at 2.52 Å) [AsS₃ trigonal pyramid]", "S1": "1 As at 2.26 Å and 2 Sb at 3.13 Å", "S2": "2 As at 2.52 Å and 1 Sb at 2.54 Å", "S3": "3 Sb (2 at 2.51 and 1 at 3.20 Å, the nearest two 95° apart)"}, "shortest_distances_of_other_pairs_Å": {"Sb–Sb": 3.71}, "lowest_mixture_of_other_formulas": [{"formula": "As2S3", "space_group": "P2_1/c", "share_of_atoms": 0.5, "formation_energy_eV_per_atom": -0.172, "structure_is_from": "the Materials Project"}, {"formula": "Sb2S3", "space_group": "Pnma", "share_of_atoms": 0.5, "formation_energy_eV_per_atom": -0.319, "structure_is_from": "the Materials Project"}], "energy_above_that_mixture_meV_per_atom": 36}, "measured": ["Measured on AsSbS3 (getchellite, P21/c): density 4.01 g/cm³ (X-ray density from cell).", "Measured on AsSbS3 (getchellite, P21/c): density 4.02 g/cm³ (from X-ray cell).", "Measured on AsSbS3 (getchellite, P21/c): density 3.92 g/cm³.", "Measured on As20Sb20S60 (amorphous): optical gap 1.87 eV (film, 298 K, indirect allowed Tauc fit, after 532 nm laser illumination, optical transmission).", "Measured on As20Sb20S60 (amorphous): optical gap 1.93 eV (film, 298 K, indirect allowed Tauc fit, as-prepared, optical transmission)."], "structure": {"cell": {"a": 11.289, "b": 3.71, "c": 11.301}, "sites": [["Sb", "4c", 0.175, 0.25, 0.025], ["As", "4c", 0.0451, 0.25, 0.6256], ["S", "4c", 0.1185, 0.25, 0.4399], ["S", "4c", 0.3207, 0.25, 0.196], ["S", "4c", 0.4353, 0.25, 0.6268]], "relaxed_in": "r²SCAN+rVV10", "before_relaxation": {"source": "a calculated one from the Alexandria database", "space_group": "Pnma", "cell": {"a": 11.1, "b": 3.748, "c": 12.367}, "sites": [["Sb", "4c", 0.1708, 0.25, 0.0343], ["As", "4c", 0.0418, 0.25, 0.6201], ["S", "4c", 0.1232, 0.25, 0.4515], ["S", "4c", 0.3244, 0.25, 0.1889], ["S", "4c", 0.4443, 0.25, 0.6275]]}}, "notes_on_the_results": {"notes": ["In a separate calculation of its elastic constants at 0 K, a strain lowered the structure's energy, so it came out mechanically unstable. These values are for it undistorted.", "The strongest bonds, judged by their lengths, form chains, and the shortest contact between those is As–S at 2.72 Å.", "No moments survive from a start with parallel spins.", "The band gap is indirect, from a point near k = (0.04, 0.1, 0.5) to Γ. The least direct gap lies at Γ. Here k is in the reciprocal axes of the conventional cell."]}, "run_times": {"relaxation_and_ground_state": ["The learned potential PET-MAD, first guess at the structure, which DFT may not use (20 atoms): 15 s on 4 vCPUs (Intel Xeon).", "r²SCAN+rVV10 single point, 2 runs (20 atoms): 12 s (20 k-points, spin-polarised) and 13 s (12 k-points) on 4 vCPUs (AMD EPYC).", "r²SCAN+rVV10 relaxation (20 atoms, 20 k-points, 10 steps): 1.8 min on 4 vCPUs (AMD EPYC 7R43).", "r²SCAN+rVV10 relaxation (20 atoms, 90 k-points, 2 steps): 8 s on 16 vCPUs (Intel Xeon).", "r²SCAN+rVV10 single point with band energies, 2 runs (20 atoms, 24 k-points): 8 s (bands at 20 k-points) and 10 s (bands at 59 k-points) on 16 vCPUs (AMD EPYC).", "r²SCAN+rVV10 single point with band energies (20 atoms, 24 k-points, bands at 10 k-points): 12 s on 4 vCPUs (AMD EPYC).", "r²SCAN+rVV10+SOC single point with band energies (20 atoms, 12 k-points, bands at 15 k-points): 3 s on one H100 GPU.", "Together these used 18 vCPU-minutes and 3 s of an H100."]}}